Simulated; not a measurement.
{"formula": "TaCl3", "space_group": "C2/m", "property": "relaxed structure and ground state", "method": {"name": "PBE+D3", "program": "dft", "in_general": "The crystal is relaxed with density functional theory in a plane-wave PAW code, using PBE+D3, with spin. That is PBE, a GGA functional, with the D3(BJ) correction for dispersion forces. DFT starts from a learned potential's guess (PET-MAD or PET-OMat) where that lies near the starting structure, and from the starting structure too where the guess goes far. A few collinear magnetic orders are tried wherever a moment survives, and the relaxation keeps the starting symmetry unless such an order lowers it. All this is at 0 K, for perfectly ordered crystals, without zero-point energy, spin–orbit coupling or a Hubbard U.", "caveats": ["We have no measured structure of TaCl₃. This layered one is hypothetical, and may not be the solid that was measured."]}, "structure": {"cell": {"a": 6.137, "b": 9.805, "c": 6.372, "beta": 106.41}, "sites": [["Ta", "4g", 0, 0.1346, 0], ["Cl", "4i", 0.2583, 0, 0.2778], ["Cl", "8j", 0.2371, 0.332, 0.2223]], "relaxed_in": "PBE+D3", "starting_structure": "a calculated one from the Alexandria database", "before_relaxation": {"space_group": "C2/m", "cell": {"a": 6.27, "b": 9.908, "c": 7.111, "beta": 105.27}, "sites": [["Ta", "4g", 0, 0.1333, 0], ["Cl", "4i", 0.2424, 0, 0.2536], ["Cl", "8j", 0.2338, 0.3306, 0.1957]]}}, "values": {"volume_Å3_per_atom": 22.99, "density_g_per_cm3": 5.19, "formation_energy_eV_per_atom": -1.285, "band_gap_eV": 0.23, "least_direct_gap_eV": 0.32, "magnetic_order": "none"}, "notes_on_the_results": {"notes": ["Relaxed TaCl₃: space group C2/m, 8 atoms in the primitive cell, 22.99 Å³ per atom, 5.19 g/cm³", "Neighbours: Ta has 6 Cl (2 at 2.41, 2 at 2.45 and 2 at 2.59 Å) and 1 Ta at 2.64 Å [TaCl₆ octahedron, angles 82 to 114°]. Cl1 has 2 Ta at 2.41 Å (66° apart). Cl2 has 2 Ta at 2.45 and 2.59 Å (98° apart).", "The strongest bonds, judged by their lengths, form layers, and the shortest contact between those is Cl–Cl at 3.47 Å.", "DFT ends in this structure both from the starting structure and from a learned potential's guess.", "Formation energy: −1.285 eV per atom, from bcc Ta (space group Im-3m) and Cl₂ molecules.", "Magnetism: no moments. No lower state came from starting with parallel or opposed spins.", "Band gap (PBE+D3): 0.23 eV, indirect, from the zone-boundary point k = (0, 1, 0) to a point near k = (0.76, 0, −0.38). The least direct gap is 0.32 eV, at the zone-boundary point k = (0, 1, 0). Here k is in the reciprocal axes of the conventional cell."]}, "run_times": {"this_calculation": ["The learned potential PET-MAD, first guess at the structure, which DFT may not use (8 atoms): 10 s on 4 vCPUs (AMD EPYC).", "PBE+D3 single point, 7 runs (8 atoms): from 6 s to 16 s (both of those: 240 k-points) on 4 vCPUs (AMD EPYC), summing to 71 s.", "PBE+D3 relaxation, 3 runs (8 atoms): from 12 s (60 k-points, 2 steps) to 22 s (100 k-points, 8 steps) on 4 vCPUs (AMD EPYC), summing to 47 s.", "PBE+D3 relaxation (8 atoms, 216 k-points, 2 steps): 3 s on 16 vCPUs (AMD EPYC).", "PBE+D3 single point with band energies, 3 runs (8 atoms, 135 k-points): from 8 s (bands at 24 k-points) to 31 s (bands at 195 k-points) on 4 vCPUs (AMD EPYC), summing to 49 s.", "s-dftd3, D3 dispersion energies at several volumes (8 atoms): 1 s on 4 vCPUs (AMD EPYC).", "Together these used 13 vCPU-minutes."]}}